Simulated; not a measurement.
{"formula": "RaSr2F6", "space_group": "I4/mmm", "property": "electric field gradients and quadrupole couplings", "method": {"name": "r²SCAN", "program": "dft", "known_error": "In our tests on 74 crystals, 83 quadrupole couplings of various elements lay typically 10% from the measured ones, and within 25% four times in five, though small ones can be far off."}, "notes": ["The gradients are for atoms at rest. Vzz is the tensor's principal value of largest size. A coupling is the size of eQVzz/h, for the isotope's tabulated quadrupole moment Q (Stone, IAEA, INDC(NDS)-0833, 2021). A site's number counts its element's sites in the structure's order.", "We haven't compared a gradient at Ra with measurement, so the known error doesn't cover it.", "The values leave out spin–orbit coupling.", "The remaining notes are on the crystal's structure and ground state.", "Nearly all the compounds of Ra from which the hull is built are copies of like elements' compounds, so a missing competing phase is likelier than usual.", "The gap of a halide in r²SCAN is typically 25 to 35% too narrow, by our tests.", "With spin–orbit coupling a gap in r²SCAN is usually too narrow, so it needn't be nearer the real one than the gap without."], "structure": {"cell": {"a": 4.207, "c": 18.224}, "sites": [["Ra", "2a", 0, 0, 0], ["Sr", "4e", 0, 0, 0.3277], ["F", "4d", 0, 0.5, 0.25], ["F", "8g", 0, 0.5, 0.0938]], "relaxed_in": "r²SCAN", "starting_structure": "a guess, made by putting other elements into another crystal's structure, with its cell estimated from like compounds, by learned potentials and a fit to DFT's volumes"}, "values": {"sites": {"Ra": {"Vzz_1e21_V_per_m2": -29.0, "asymmetry": 0.0}, "Sr": {"Vzz_1e21_V_per_m2": 1.72, "asymmetry": 0.0, "Vzz_axis": "along c", "isotope": "87Sr", "quadrupole_coupling_size_MHz": 12.7, "highest_NQR_line_MHz": 2.11}, "F1": {"Vzz_1e21_V_per_m2": -0.82, "asymmetry": 0.0}, "F2": {"Vzz_1e21_V_per_m2": -1.29, "asymmetry": 0.52}}}, "ground_state": {"method": "r²SCAN", "program": "dft", "energy_above_hull_meV_per_atom": 28, "magnetic_order": "none"}, "run_times": {"this_property": ["r²SCAN single point with electric field gradients (9 atoms, 243 k-points): 14 s on 4 vCPUs (Intel Xeon)."]}}